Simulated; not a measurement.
{"series": "Films of Sc3MgRu2 (space group P4/mmm) with diffuse faces", "what_changes": "the face and the current's direction", "about": "These values are gathered from the members' own records, and the series may have further members that aren't given here. A pair of members is compared in the methods that have both. The methods disagree on it if two put it in opposite orders, each by more than any stated margin, and it's otherwise too close to tell if one is within that margin. Signs are counted likewise. A percentage is null where the mean size is within the margin. Agreement between methods doesn't show that they're right.", "quantities": [{"quantity": "the resistivity at 10 nm and 295 K, in µΩ cm", "methods_and_checks": ["Plane-wave PAW DFT, on perfect crystals, each at its functional's own 0 K lattice. Each film or square line is a flawless single crystal at 295 K, with the bulk's bands, and with walls that are assumed to scatter every electron diffusely. Grain boundaries, liners, surface states and confinement are left out, so the narrowest widths only show that model's limit. It's solved in the relaxation-time approximation, in which each state takes the transport time of the nearest patch of the Fermi surface in the bulk's full Boltzmann solution for scattering by phonons. A mean is over 192 evenly spread orientations, as for long grains in series. This model passed its lab check on elemental metals' films. With diffuse faces the main method differed from 16 measured rises in resistivity of thin single-crystal films, of 6 elemental metals and nearly all from one laboratory, by 39% on average (12 too low), where our limit for passing is 50%, and gave about half of the one magnet's. It differed from 12 less certain values by a factor of 1.5 on average. An earlier study of this model missed a stricter limit on more films. Lines are unchecked. No compound has a firm check. The indices count a conventional cell whose a, b and c are 3.24, 3.24 and 10.79 Å."], "members": [{"member": "(001), with the current along [100]", "r²SCAN": 15.4, "PBEsol": 16.4, "RPBE": 17.0, "r²SCAN with spin–orbit coupling": 15.9}, {"member": "(001), with the current at right angles to [100]", "r²SCAN": 15.4, "PBEsol": 16.4, "RPBE": 17.0, "r²SCAN with spin–orbit coupling": 15.9}, {"member": "(100), with the current along [010]", "r²SCAN": 16.9, "PBEsol": 17.6, "RPBE": 18.3, "r²SCAN with spin–orbit coupling": 17.4}, {"member": "(100), with the current at right angles to [010]", "r²SCAN": 12.5, "PBEsol": 12.8, "RPBE": 12.7, "r²SCAN with spin–orbit coupling": 13.2}, {"member": "(110), with the current along [1-10]", "r²SCAN": 22.5, "PBEsol": 22.9, "RPBE": 24.1, "r²SCAN with spin–orbit coupling": 23.1}, {"member": "(110), with the current at right angles to [1-10]", "r²SCAN": 13.2, "PBEsol": 13.5, "RPBE": 13.4, "r²SCAN with spin–orbit coupling": 13.8}, {"member": "(101), with the current along [010]", "r²SCAN": 17.3, "PBEsol": 18.0, "RPBE": 18.7, "r²SCAN with spin–orbit coupling": 17.8}, {"member": "(101), with the current at right angles to [010]", "r²SCAN": 15.8, "PBEsol": 15.8, "RPBE": 16.0, "r²SCAN with spin–orbit coupling": 16.4}, {"member": "(111), with the current along [1-10]", "r²SCAN": 22.3, "PBEsol": 22.6, "RPBE": 23.9, "r²SCAN with spin–orbit coupling": 22.8}, {"member": "(111), with the current at right angles to [1-10]", "r²SCAN": 14.6, "PBEsol": 14.7, "RPBE": 14.8, "r²SCAN with spin–orbit coupling": 15.2}], "agreement": {"margin": 0.2, "all methods": {"on_each_member's_sign": {"agree": 10, "disagree": 0}, "on_each_pair's_order": {"agree": 41, "disagree": 2, "too_close_to_tell": 2}}, "PBEsol against r²SCAN": {"on_each_member's_sign": {"agree": 10, "disagree": 0}, "on_each_pair's_order": {"agree": 41, "disagree": 2, "too_close_to_tell": 2}, "mean_difference": 0.48, "mean_absolute_difference_as_percent_of_the_mean_size": 2.9, "mean_absolute_difference_in_changes_between_members_as_percent_of_their_mean_size": 10.8}, "RPBE against r²SCAN": {"on_each_member's_sign": {"agree": 10, "disagree": 0}, "on_each_pair's_order": {"agree": 41, "disagree": 2, "too_close_to_tell": 2}, "mean_difference": 1.0, "mean_absolute_difference_as_percent_of_the_mean_size": 6.0, "mean_absolute_difference_in_changes_between_members_as_percent_of_their_mean_size": 19.5}, "r²SCAN with spin–orbit coupling against r²SCAN": {"on_each_member's_sign": {"agree": 10, "disagree": 0}, "on_each_pair's_order": {"agree": 43, "disagree": 0, "too_close_to_tell": 2}, "mean_difference": 0.56, "mean_absolute_difference_as_percent_of_the_mean_size": 3.4, "mean_absolute_difference_in_changes_between_members_as_percent_of_their_mean_size": 2.0}}}]}